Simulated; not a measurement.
{"formula": "Ag3Ga2Sn", "space_group": "Cmcm", "property": "electric field gradients and quadrupole couplings", "method": {"name": "r²SCAN", "program": "dft", "known_error": "In our tests on 74 crystals, 83 quadrupole couplings of various elements lay typically 10% from the measured ones, and within 25% four times in five, though small ones can be far off."}, "notes": ["The gradients are for atoms at rest. Vzz is the tensor's principal value of largest size. A coupling is the size of eQVzz/h, for the isotope's tabulated quadrupole moment Q (Stone, IAEA, INDC(NDS)-0833, 2021). A site's number counts its element's sites in the structure's order.", "Spin–orbit coupling is left out, which can move the gradients at and beside Sn. In our tests it moved some heavy elements' by next to nothing, and Bi's in Bi₂Se₃ by over half.", "The remaining notes are on the crystal's structure and ground state.", "r²SCAN puts grey tin, the reference for Sn, about 0.1 eV per atom too far below white tin, the metal (against the real difference in Mehl et al., arXiv:2010.07168). So a metal's formation energy can be about 0.1 eV too high for each Sn atom, as our fit to measured intermetallics also finds, with a wide scatter. That changes its energy above the hull only where elemental Sn is a competing phase."], "caution": "Some of these results are doubtful; see the notes after them.", "values": {"sites": {"Ag1": {"Vzz_1e21_V_per_m2": 4.59, "asymmetry": 0.46}, "Ag2": {"Vzz_1e21_V_per_m2": 6.05, "asymmetry": 0.5}, "Ga": {"Vzz_1e21_V_per_m2": -6.64, "asymmetry": 0.47, "Vzz_axis": "at 31° to its shortest bond (to Ag)", "isotope": "69Ga", "quadrupole_coupling_size_MHz": 27.5, "highest_NQR_line_MHz": 14.2}, "Sn": {"Vzz_1e21_V_per_m2": -8.2, "asymmetry": 0.45}}}, "structure": {"cell": {"a": 9.991, "b": 8.382, "c": 5.565}, "sites": [["Ag", "4a", 0, 0, 0], ["Ag", "8e", 0.3041, 0, 0], ["Ga", "8g", 0.1568, 0.2253, 0.25], ["Sn", "4c", 0, 0.7, 0.25]], "relaxed_in": "r²SCAN", "starting_structure": "a calculated one from the Alexandria database"}, "ground_state": {"method": "r²SCAN", "program": "dft", "energy_above_hull_meV_per_atom": 99, "magnetic_order": "none"}, "notes_on_the_results": {"notes": ["By Löwdin's projections, Ga's p orbital along the axis of Vzz holds 0.93 electrons, and the two across it 0.66 each on average. These counts move charge from anions to cations, so they compare only between sites with like neighbours, and to about 0.03 electron. In our tests such counts followed large changes of a gradient, but not always those of about 10%.", "At Ag1, Ag2 and Sn, a coarser mesh of k-points may change the gradient by up to a quarter, or by 0.04 × 10²¹ V/m² where it is small."]}, "run_times": {"this_property": ["r²SCAN single point with electric field gradients (12 atoms, 900 k-points): 18 s on 16 vCPUs (Intel Xeon).", "r²SCAN single point with electric field gradients (12 atoms, 360 k-points): 46 s on 4 vCPUs (Intel Xeon).", "r²SCAN single point (12 atoms, 360 k-points): 73 s on 4 vCPUs (Intel Xeon).", "Together these used 13 vCPU-minutes."]}}